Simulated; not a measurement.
{"material": "SrZr₀.₇₅Hf₀.₂₅O₃/SrZrO₃ on SrZrO₃(001)", "family": "junctions of perovskite oxides", "design": {"substrate": "SrZrO3", "face": "001", "first": "SrZr0.75Hf0.25O3", "second": "SrZrO3"}, "junction": "SrZr₀.₇₅Hf₀.₂₅O₃/SrZrO₃ on SrZrO₃(001)", "structure": "perovskite", "substrate": "SrZrO₃", "face": "(001)", "method": {"program": "dft", "version": "0.2.0 for most permittivities and relaxations of superlattices", "settings": "PAW at 520 eV. Each layer is relaxed in r²SCAN as a strained bulk crystal. Its band edges are those of a dielectric-dependent hybrid, which is PBE0 with its share of exact exchange set once to the inverse of the layer's electronic permittivity in r²SCAN. r²SCAN adds the shifts from a finer k-mesh and from spin–orbit coupling. The potentials at the atoms of an r²SCAN superlattice line up the two layers, whose middles are held while the interfaces relax, and the barriers are the mean of its two interfaces'."}, "check_against_measurements": {"summary": "The barrier for holes was compared with five measured junctions (Schafranek et al., 2011; Treske et al., 2015; Baniecki et al., 2017; Kim et al., 2019; Hoffmann et al., 2026), which are too few for a verdict. Two of the five are photoemission values that their authors think 0.3 and 0.4 eV too small, and two more junctions were left out since laboratories disagree. Its mean error was 0.58 eV in a value, more than the measured values' mean size of 0.34 eV, and 0.43 eV in a change between two junctions, which beats predicting no change (0.73 eV) only through one of the five. Two barriers calculated as 1.1 eV were measured as 0.16 and 0.30 eV, and one calculated as −0.54 eV as 0.15 eV. HSE06, which hadn't been chosen beforehand, did better on the same five, with 0.37 eV in a value and 0.16 eV in a change. The barrier for electrons did worse than predicting no change, with a mean error of 1.2 eV on six junctions, whose values were derived from valence offsets and gaps, or from tunnelling fits that their authors call underestimates (Kim et al., 2017 and 2019; Cho et al., 2021). Alloys and the gaps are unchecked.", "properties": {"barrier for holes": {"bar": "missed, with too few cases, an error in a change of 0.43 eV, against a bar of 0.35 and 0.73 for predicting no change, and an error in a value of 0.58 eV, against a bar of 0.17", "least_change_taken_as_resolved": "0.75 eV"}}, "failed": {"barrier for electrons": "an error in a change of 0.83 eV, against a bar of 0.13 and 0.27 for predicting no change"}}, "warnings": "An alloy is one small ordered cell, the interfaces are undoped, and the atoms don't vibrate. Whether a layer could be grown, or would relax its strain, separate or take another structure, is untested. Each bulk layer keeps a centre of inversion, so a ferroelectric is calculated unpolarised. The superlattice's free planes can polarise. In five junctions with a titanate, barring their moves in the plane changed the r²SCAN line-up by up to 0.05 eV. Relaxed in the DFT code's r²SCAN, eleven alloys' lattice constants lay from 0.1% below to 0.8% above the interpolated ones, so an alloy's strains can be out by that much. Two B cations in equal amounts are in rock-salt order, whose gap may be far from a random alloy's. The layers share an AO plane at one interface and a BO₂ plane at the other, and the barriers are the mean of the two. Those planes leave no charge even where the cations' valences differ, so any electron gas is left out.", "definitions": "The barrier for electrons is the second layer's conduction edge less the first's, and that for holes is the first's valence edge less the second's. Of the four methods, the last is the result, and the only one that the check against measurements speaks of. The substrate only sets the lattice in the plane. Strain is positive under tension, against a lattice that in an alloy is interpolated linearly between calculated ones.", "barriers_from_the_first_layer_into_the_second_eV": {"r²SCAN": {"electrons": -0.088, "holes": 0.008}, "HSE06": {"electrons": -0.097, "holes": 0.01}, "dielectric-dependent hybrid": {"electrons": -0.104, "holes": -0.002}, "that hybrid with spin–orbit coupling": {"electrons": -0.099, "holes": -0.002}}, "calculated_alignment": "between straddling and staggered, as one barrier is under 0.1 eV", "layers": [{"material": "SrZr₀.₇₅Hf₀.₂₅O₃", "is_an_ordered_model_of_an_alloy": true, "strains_along_the_cell_vectors_in_the_plane_percent": [0.14, 0.14], "principal_strains_in_the_plane_percent": [0.14, 0.14], "strain_along_the_growth_percent": -0.17, "mean_bonds_A": {"Zr–O": 2.1, "Hf–O": 2.087}, "mean_B_O_B_angles_degrees": {"in the plane": 156.8, "across the plane": 155.8}, "electronic_permittivity_r2scan": 4.2, "share_of_exact_exchange": 0.238, "orbitals_of_the_edges_r2scan": {"valence": {"O 2p": 0.988}, "conduction": {"O 2p": 0.023, "Zr 4d": 0.862, "Hf 5d": 0.113}}, "gap_eV": {"r²SCAN": 4.363, "HSE06": 5.388, "dielectric-dependent hybrid": 6.037, "that hybrid with spin–orbit coupling": 6.027}, "structure_before_relaxing_A": {"symbols": ["O", "O", "O", "O", "O", "O", "O", "O", "O", "O", "O", "O", "Zr", "Zr", "Zr", "Hf", "Sr", "Sr", "Sr", "Sr"], "cell": [[5.812, 0.0, 0.0], [0.0, 5.812, 0.0], [0.0, 0.0, 8.201219]], "positions": [[1.3077, 1.5983, -0.205033], [4.2137, 1.3077, 0.205033], [1.5983, 4.5043, -0.205033], [4.5043, 4.2137, 0.205033], [0.290597, 0.0, 2.050305], [2.615403, 2.906, 2.050305], [1.3077, 1.5983, 4.305643], [4.2137, 1.3077, 3.895577], [1.5983, 4.5043, 4.305643], [4.5043, 4.2137, 3.895577], [-0.290597, 0.0, 6.150914], [3.196597, 2.906, 6.150914], [0.0, 0.0, 0.0], [2.906, 2.906, 0.0], [0.0, 0.0, 4.10061], [2.906, 2.906, 4.10061], [2.906, 0.0, 2.050305], [0.0, 2.906, 2.050305], [2.906, 0.0, 6.150914], [0.0, 2.906, 6.150914]]}, "structure_after_relaxing_A": {"symbols": ["O", "O", "O", "O", "O", "O", "O", "O", "O", "O", "O", "O", "Zr", "Zr", "Zr", "Hf", "Sr", "Sr", "Sr", "Sr"], "cell": [[5.812, 0.0, 0.0], [0.0, 5.812, 0.0], [0.001147, -0.001092, 8.193955]], "positions": [[1.247854, 1.659492, 7.875103], [4.152711, 1.245999, 0.316487], [1.660437, 4.564908, 7.877469], [4.565294, 4.151416, 0.318852], [0.42967, 0.102006, 2.049702], [2.481706, 3.003704, 2.057582], [1.272999, 1.645587, 4.41291], [4.166326, 1.269685, 3.782711], [1.646822, 4.541222, 4.411244], [4.540148, 4.16532, 3.781045], [5.383477, -0.103099, 6.144254], [3.331442, 2.807203, 6.136374], [-0.0, 0.0, -0.0], [2.906, 2.906, -0.0], [0.000574, -0.000546, 4.096978], [2.906574, 2.905454, 4.096978], [2.940692, -0.1633, 2.054786], [-0.033653, 2.743889, 2.054223], [2.872455, 0.162207, 6.13917], [0.034801, 3.067019, 6.139733]]}}, {"material": "SrZrO₃", "is_an_ordered_model_of_an_alloy": false, "strains_along_the_cell_vectors_in_the_plane_percent": [0.0, 0.0], "principal_strains_in_the_plane_percent": [0.0, 0.0], "strain_along_the_growth_percent": -0.1, "mean_bonds_A": {"Zr–O": 2.1}, "mean_B_O_B_angles_degrees": {"in the plane": 156.2, "across the plane": 155.5}, "electronic_permittivity_r2scan": 4.25, "share_of_exact_exchange": 0.236, "orbitals_of_the_edges_r2scan": {"valence": {"O 2p": 0.979, "Sr 5s": 0.009}, "conduction": {"O 2p": 0.024, "Zr 4d": 0.976}}, "gap_eV": {"r²SCAN": 4.283, "HSE06": 5.302, "dielectric-dependent hybrid": 5.932, "that hybrid with spin–orbit coupling": 5.925}, "structure_before_relaxing_A": {"symbols": ["O", "O", "O", "O", "O", "O", "O", "O", "O", "O", "O", "O", "Zr", "Zr", "Zr", "Zr", "Sr", "Sr", "Sr", "Sr"], "cell": [[5.812, 0.0, 0.0], [0.0, 5.812, 0.0], [0.0, 0.0, 8.22]], "positions": [[1.3077, 1.5983, -0.205485], [4.2137, 1.3077, 0.205485], [1.5983, 4.5043, -0.205485], [4.5043, 4.2137, 0.205485], [0.290621, 0.0, 2.055], [2.615379, 2.906, 2.055], [1.3077, 1.5983, 4.315485], [4.2137, 1.3077, 3.904515], [1.5983, 4.5043, 4.315485], [4.5043, 4.2137, 3.904515], [-0.290621, 0.0, 6.165], [3.196621, 2.906, 6.165], [0.0, 0.0, 0.0], [2.906, 2.906, 0.0], [0.0, 0.0, 4.11], [2.906, 2.906, 4.11], [2.906, 0.0, 2.055], [0.0, 2.906, 2.055], [2.906, 0.0, 6.165], [0.0, 2.906, 6.165]]}, "structure_after_relaxing_A": {"symbols": ["O", "O", "O", "O", "O", "O", "O", "O", "O", "O", "O", "O", "Zr", "Zr", "Zr", "Zr", "Sr", "Sr", "Sr", "Sr"], "cell": [[5.812, 0.0, 0.0], [0.0, 5.812, 0.0], [0.0, 0.0, 8.211578]], "positions": [[1.249176, 1.657868, 7.889033], [4.155176, 1.248132, 0.322545], [1.656824, 4.563868, 7.889033], [4.562824, 4.154132, 0.322545], [0.433001, 0.10454, 2.052894], [2.472999, 3.01054, 2.052894], [1.249176, 1.657868, 4.428333], [4.155176, 1.248132, 3.783244], [1.656824, 4.563868, 4.428333], [4.562824, 4.154132, 3.783244], [5.378999, -0.10454, 6.158683], [3.339001, 2.80146, 6.158683], [0.0, 0.0, 0.0], [2.906, 2.906, 0.0], [0.0, 0.0, 4.105789], [2.906, 2.906, 4.105789], [2.941757, -0.168638, 2.052894], [-0.035757, 2.737362, 2.052894], [2.870243, 0.168638, 6.158683], [0.035757, 3.074638, 6.158683]]}}], "superlattice": {"thicknesses_A": {"SrZr₀.₇₅Hf₀.₂₅O₃": 22.5, "SrZrO₃": 26.7}, "atoms_held": [1, 3, 6, 8, 11, 14, 17, 20, 23, 26, 29, 31, 34, 36, 39, 42, 45, 48, 51, 53, 56, 59, 63, 66, 70, 73, 76, 79, 82, 85, 89, 92, 95, 98, 102, 105, 108, 111, 115, 118], "structure_before_relaxing_A": {"symbols": ["O", "O", "O", "O", "O", "O", "O", "O", "O", "O", "O", "O", "O", "O", "O", "O", "O", "O", "O", "O", "O", "O", "O", "O", "O", "O", "O", "O", "O", "O", "O", "O", "O", "Zr", "Zr", "Zr", "Zr", "Zr", "Zr", "Zr", "Zr", "Hf", "Hf", "Hf", "Sr", "Sr", "Sr", "Sr", "Sr", "Sr", "Sr", "Sr", "Sr", "Sr", "Sr", "O", "O", "O", "O", "O", "O", "O", "O", "O", "O", "O", "O", "O", "O", "O", "O", "O", "O", "O", "O", "O", "O", "O", "O", "O", "O", "O", "O", "O", "O", "O", "O", "O", "O", "O", "O", "O", "O", "O", "Zr", "Zr", "Zr", "Zr", "Zr", "Zr", "Zr", "Zr", "Zr", "Zr", "Zr", "Zr", "Zr", "Sr", "Sr", "Sr", "Sr", "Sr", "Sr", "Sr", "Sr", "Sr", "Sr", "Sr", "Sr", "Sr"], "cell": [[5.812, 0.0, 0.0], [0.0, 5.812, 0.0], [0.003154, -0.003003, 49.221005]], "positions": [[1.249861, 1.657581, 48.902152], [1.247854, 1.659492, 7.875103], [1.249001, 1.6584, 16.069058], [4.153858, 1.244907, 8.510442], [4.155005, 1.243815, 16.704397], [1.662444, 4.562997, 48.904518], [1.660437, 4.564908, 7.877469], [1.661584, 4.563816, 16.071424], [4.566441, 4.150324, 8.512807], [4.567588, 4.149232, 16.706762], [0.42967, 0.102006, 2.049702], [0.430817, 0.100914, 10.243657], [0.431964, 0.099822, 18.437612], [2.481706, 3.003704, 2.057582], [2.482853, 3.002612, 10.251537], [2.484, 3.00152, 18.445492], [1.272999, 1.645587, 4.41291], [1.274146, 1.644495, 12.606865], [1.275293, 1.643403, 20.80082], [4.166326, 1.269685, 3.782711], [4.167473, 1.268593, 11.976666], [4.16862, 1.267501, 20.170621], [1.646822, 4.541222, 4.411244], [1.647969, 4.54013, 12.605199], [1.649116, 4.539038, 20.799154], [4.540148, 4.16532, 3.781045], [4.541295, 4.164228, 11.975], [4.542442, 4.163136, 20.168955], [5.383477, 5.708901, 6.144254], [5.384624, 5.707809, 14.338209], [3.331442, 2.807203, 6.136374], [3.332589, 2.806111, 14.330329], [3.333736, 2.805019, 22.524284], [-0.0, 0.0, -0.0], [0.001147, 5.810908, 8.193955], [0.002294, 5.809816, 16.38791], [2.907147, 2.904908, 8.193955], [2.908294, 2.903816, 16.38791], [0.000574, 5.811454, 4.096978], [0.001721, 5.810362, 12.290933], [0.002868, 5.80927, 20.484888], [2.906574, 2.905454, 4.096978], [2.907721, 2.904362, 12.290933], [2.908868, 2.90327, 20.484888], [2.940692, 5.6487, 2.054786], [2.941839, 5.647608, 10.248741], [2.942986, 5.646516, 18.442696], [5.778347, 2.743889, 2.054223], [5.779494, 2.742797, 10.248178], [5.780641, 2.741705, 18.442133], [2.872455, 0.162207, 6.13917], [2.873602, 0.161115, 14.333125], [0.034801, 3.067019, 6.139733], [0.035948, 3.065927, 14.333688], [0.037095, 3.064835, 22.527643], [1.25233, 1.654865, 24.263726], [1.25233, 1.654865, 32.475304], [1.25233, 1.654865, 40.686882], [4.15833, 1.245129, 24.908816], [4.15833, 1.245129, 33.120394], [4.15833, 1.245129, 41.331972], [4.155176, 1.248132, 0.322545], [1.659978, 4.560865, 24.263726], [1.659978, 4.560865, 32.475304], [1.659978, 4.560865, 40.686882], [4.565978, 4.151129, 24.908816], [4.565978, 4.151129, 33.120394], [4.565978, 4.151129, 41.331972], [4.562824, 4.154132, 0.322545], [0.436155, 0.101537, 26.639165], [0.436155, 0.101537, 34.850743], [0.436155, 0.101537, 43.062321], [2.476153, 3.007537, 26.639165], [2.476153, 3.007537, 34.850743], [2.476153, 3.007537, 43.062321], [1.25233, 1.654865, 29.014604], [1.25233, 1.654865, 37.226182], [1.25233, 1.654865, 45.43776], [4.15833, 1.245129, 28.369515], [4.15833, 1.245129, 36.581093], [4.15833, 1.245129, 44.792671], [1.659978, 4.560865, 29.014604], [1.659978, 4.560865, 37.226182], [1.659978, 4.560865, 45.43776], [4.565978, 4.151129, 28.369515], [4.565978, 4.151129, 36.581093], [4.565978, 4.151129, 44.792671], [5.382153, 5.704457, 22.533376], [5.382153, 5.704457, 30.744954], [5.382153, 5.704457, 38.956532], [5.382153, 5.704457, 47.16811], [3.342155, 2.798457, 30.744954], [3.342155, 2.798457, 38.956532], [3.342155, 2.798457, 47.16811], [0.003154, 5.808997, 24.586271], [0.003154, 5.808997, 32.797849], [0.003154, 5.808997, 41.009427], [2.909154, 2.902997, 24.586271], [2.909154, 2.902997, 32.797849], [2.909154, 2.902997, 41.009427], [2.906, 2.906, 0.0], [0.003154, 5.808997, 28.69206], [0.003154, 5.808997, 36.903638], [0.003154, 5.808997, 45.115216], [2.909154, 2.902997, 28.69206], [2.909154, 2.902997, 36.903638], [2.909154, 2.902997, 45.115216], [2.944911, 5.640359, 26.639165], [2.944911, 5.640359, 34.850743], [2.944911, 5.640359, 43.062321], [5.779397, 2.734359, 26.639165], [5.779397, 2.734359, 34.850743], [5.779397, 2.734359, 43.062321], [2.873397, 0.165635, 22.533376], [2.873397, 0.165635, 30.744954], [2.873397, 0.165635, 38.956532], [2.873397, 0.165635, 47.16811], [0.038911, 3.071635, 30.744954], [0.038911, 3.071635, 38.956532], [0.038911, 3.071635, 47.16811]]}, "structure_after_relaxing_A": {"symbols": ["O", "O", "O", "O", "O", "O", "O", "O", "O", "O", "O", "O", "O", "O", "O", "O", "O", "O", "O", "O", "O", "O", "O", "O", "O", "O", "O", "O", "O", "O", "O", "O", "O", "Zr", "Zr", "Zr", "Zr", "Zr", "Zr", "Zr", "Zr", "Hf", "Hf", "Hf", "Sr", "Sr", "Sr", "Sr", "Sr", "Sr", "Sr", "Sr", "Sr", "Sr", "Sr", "O", "O", "O", "O", "O", "O", "O", "O", "O", "O", "O", "O", "O", "O", "O", "O", "O", "O", "O", "O", "O", "O", "O", "O", "O", "O", "O", "O", "O", "O", "O", "O", "O", "O", "O", "O", "O", "O", "O", "Zr", "Zr", "Zr", "Zr", "Zr", "Zr", "Zr", "Zr", "Zr", "Zr", "Zr", "Zr", "Zr", "Sr", "Sr", "Sr", "Sr", "Sr", "Sr", "Sr", "Sr", "Sr", "Sr", "Sr", "Sr", "Sr"], "cell": [[5.812, 0.0, 0.0], [0.0, 5.812, 0.0], [0.003154, -0.003003, 49.221005]], "positions": [[1.250692, 1.657171, 48.899392], [1.247854, 1.659492, 7.875103], [1.248569, 1.658163, 16.069525], [4.153858, 1.244907, 8.510442], [4.154523, 1.242851, 16.705401], [1.661051, 4.561836, 48.900935], [1.660437, 4.564908, 7.877469], [1.661821, 4.563689, 16.07159], [4.566441, 4.150324, 8.512807], [4.567896, 4.148169, 16.707724], [0.430095, 0.101677, 2.047433], [0.430817, 0.100914, 10.243657], [0.431011, 0.098658, 18.439624], [2.480326, 3.004039, 2.058619], [2.482853, 3.002612, 10.251537], [2.483951, 3.000761, 18.446716], [1.273097, 1.645598, 4.412944], [1.274146, 1.644495, 12.606865], [1.274678, 1.643096, 20.803585], [4.166754, 1.269868, 3.781745], [4.167473, 1.268593, 11.976666], [4.167797, 1.266394, 20.172364], [1.647142, 4.541546, 4.411733], [1.647969, 4.54013, 12.605199], [1.648384, 4.538384, 20.802095], [4.540355, 4.16526, 3.780165], [4.541295, 4.164228, 11.975], [4.542264, 4.162424, 20.171222], [5.383745, 5.709121, 6.143708], [5.384624, 5.707809, 14.338209], [3.331769, 2.807266, 6.13644], [3.332589, 2.806111, 14.330329], [3.334548, 2.804365, 22.525063], [-0.001014, 0.000462, -0.003002], [0.001147, 5.810908, 8.193955], [0.0022, 5.809212, 16.388731], [2.907147, 2.904908, 8.193955], [2.908174, 2.903271, 16.388497], [0.000999, 5.811433, 4.095871], [0.001721, 5.810362, 12.290933], [0.002323, 5.808889, 20.487915], [2.90664, 2.905529, 4.097185], [2.907721, 2.904362, 12.290933], [2.908737, 2.902986, 20.486778], [2.94127, 5.648032, 2.054866], [2.941839, 5.647608, 10.248741], [2.942932, 5.645348, 18.444018], [5.777437, 2.742659, 2.053614], [5.779494, 2.742797, 10.248178], [5.780099, 2.740266, 18.443781], [2.872455, 0.162709, 6.139258], [2.873602, 0.161115, 14.333125], [0.035163, 3.067707, 6.139542], [0.035948, 3.065927, 14.333688], [0.037437, 3.065453, 22.530136], [1.251624, 1.655565, 24.263771], [1.25233, 1.654865, 32.475304], [1.252178, 1.655264, 40.686581], [4.157755, 1.24478, 24.903294], [4.15833, 1.245129, 33.120394], [4.15816, 1.245031, 41.332116], [4.153483, 1.246616, 0.319649], [1.661728, 4.562411, 24.264816], [1.659978, 4.560865, 32.475304], [1.660213, 4.561196, 40.686731], [4.567528, 4.149251, 24.905245], [4.565978, 4.151129, 33.120394], [4.566238, 4.151048, 41.332071], [4.563917, 4.153368, 0.320608], [0.43569, 0.102493, 26.639486], [0.436155, 0.101537, 34.850743], [0.436619, 0.102241, 43.061654], [2.477746, 3.007735, 26.636201], [2.476153, 3.007537, 34.850743], [2.476153, 3.007941, 43.062427], [1.251686, 1.655882, 29.013647], [1.25233, 1.654865, 37.226182], [1.252176, 1.655328, 45.437448], [4.157445, 1.24455, 28.368607], [4.15833, 1.245129, 36.581093], [4.158273, 1.245076, 44.792771], [1.660329, 4.561423, 29.013398], [1.659978, 4.560865, 37.226182], [1.660862, 4.561655, 45.437175], [4.566512, 4.150798, 28.368458], [4.565978, 4.151129, 36.581093], [4.566609, 4.150651, 44.792255], [5.38516, 5.706787, 22.536445], [5.382166, 5.704307, 30.744814], [5.382153, 5.704457, 38.956532], [5.382131, 5.703644, 47.165888], [3.341779, 2.798466, 30.74421], [3.342155, 2.798457, 38.956532], [3.341407, 2.798579, 47.169172], [0.004465, 5.808502, 24.587099], [0.003154, 5.808997, 32.797849], [0.003178, 5.809146, 41.009151], [2.909173, 2.903077, 24.58208], [2.909154, 2.902997, 32.797849], [2.909176, 2.903118, 41.009473], [2.905984, 2.906162, 0.00211], [0.002884, 5.809308, 28.691926], [0.003154, 5.808997, 36.903638], [0.003598, 5.809036, 45.114097], [2.909201, 2.903193, 28.690634], [2.909154, 2.902997, 36.903638], [2.909275, 2.903174, 45.115494], [2.944741, 5.640578, 26.636862], [2.944911, 5.640359, 34.850743], [2.944891, 5.640443, 43.062332], [5.780141, 2.734813, 26.637704], [5.779397, 2.734359, 34.850743], [5.779621, 2.734417, 43.062015], [2.874312, 0.160394, 22.528928], [2.873382, 0.165816, 30.744276], [2.873397, 0.165635, 38.956532], [2.873929, 0.165701, 47.168277], [0.038871, 3.07183, 30.744514], [0.038911, 3.071635, 38.956532], [0.038237, 3.07124, 47.167499]]}}, "run_times": ["r²SCAN relaxation of a strained layer in the DFT code, 4 runs (20 atoms): 34 to 69 s each on 16 vCPUs (AMD EPYC).", "r²SCAN bands and permittivity of a strained layer in the DFT code, 2 runs (20 atoms): 96 to 98 s each on 16 vCPUs (AMD EPYC, Intel Xeon).", "r²SCAN, HSE06, dielectric-dependent hybrid and spin–orbit levels of a strained layer in the DFT code, 2 runs (20 atoms): 230 to 235 s each on 16 vCPUs (AMD EPYC, Intel Xeon).", "r²SCAN relaxation of the superlattice (120 atoms): 657 s on 16 vCPUs (Intel Xeon)."]}